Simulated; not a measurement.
{"formula": "Sr3Pd8Au", "space_group": "R-3m", "property": "relaxed structure and formation energy", "method": {"name": "r²SCAN", "program": "dft", "known_error": "On alloys and other crystals with few anions or none in our tests, it missed measured formation enthalpies by 0.05 eV per atom and volumes by 1.5% on average. Its competing phases and elements may have used any of our builds. Put on one zero, their energies agreed within 0.13 meV per atom in nine of ten, but about one magnetic run in fifty ended in another state."}, "notes": ["A learned potential took the relaxation's first steps, and DFT finished it. No distortion of lower symmetry was looked for, except any that an order of spins or orbitals brings, so the crystal may be unstable against one.", "The values with spin–orbit coupling rest on a further run, with no atom moved. All the others leave it out.", "The hull is built from a list of measured and predicted phases of these elements, in the same method. Most of those were relaxed by a learned potential and then loosely by DFT, which in a few left the potential's cell as it was.", "In our tests the cohesive energies of 22 transition metals missed by 0.4 eV per atom on average, and a compound carries its elements' errors in proportion.", "The states at the Fermi level are averaged over about 0.1 eV.", "A label such as Sr1 counts that element's sites, in the structure's order.", "The formation energy is relative to fcc Sr (ferromagnetic in r²SCAN, unlike the real metal; the moments lower that metal by about 8 meV per Sr atom), fcc Pd (ferromagnetic in r²SCAN, unlike the real metal; the moments lower that metal by about 10 meV per Pd atom) and fcc Au.", "Our list of phases has no other structure of this formula, so none was compared."], "values": {"formation_energy_eV_per_atom": -0.575, "energy_above_hull_meV_per_atom": 0, "cohesive_energy_eV_per_atom": 4.04, "band_gap_eV": 0.0, "states_at_fermi_level_per_eV_per_atom": 0.57, "unenhanced_sommerfeld_coefficient_mJ_per_K2_per_mol_of_atoms": 1.35, "density_g_per_cm3": 9.25, "volume_Å3_per_atom": 19.62, "magnetic_order": "none", "formation_energy_with_spin_orbit_eV_per_atom": -0.574, "band_gap_with_spin_orbit_eV": 0.0, "states_at_fermi_level_with_spin_orbit_per_eV_per_atom": 0.57, "dimensions_of_bonding": 3, "is_polar": false, "nearest_neighbours_Å": {"Pd–Pd": 2.72, "Pd–Au": 2.77, "Sr–Pd": 3.13}, "neighbours": {"Sr1": "18 Pd (6 at 3.17 and 12 at 3.54 Å) and 2 Sr at 3.74 Å", "Sr2": "9 Pd (6 at 3.13 and 3 at 3.42 Å), 3 Au at 3.26 Å and 4 Sr (3 at 3.52 and 1 at 3.74 Å)", "Pd1": "9 Pd (3 at 2.72, 3 at 2.76 and 3 at 3.17 Å) and 3 Sr at 3.17 Å", "Pd2": "6 Pd (1 at 2.72, 2 at 2.73 and 3 at 2.76 Å), 1 Au at 2.77 Å and 5 Sr (2 at 3.13, 1 at 3.42 and 2 at 3.54 Å) [icosahedron]", "Au": "6 Pd at 2.77 Å and 6 Sr at 3.26 Å [icosahedron]"}, "lowest_mixture_of_other_formulas": [{"formula": "SrPd3", "space_group": "R-3m", "share_of_atoms": 0.5, "formation_energy_eV_per_atom": -0.54, "structure_is_from": "Alexandria"}, {"formula": "Sr3Pd7Au2", "space_group": "R-3m", "share_of_atoms": 0.5, "formation_energy_eV_per_atom": -0.61, "structure_is_from": "Alexandria"}], "energy_above_that_mixture_meV_per_atom": 0}, "structure": {"cell": {"a": 5.491, "c": 27.054}, "sites": [["Sr", "3a", 0, 0, 0], ["Sr", "6c", 0, 0, 0.1384], ["Pd", "6c", 0, 0, 0.3326], ["Pd", "18h", 0.1658, 0.8342, 0.2506], ["Au", "3b", 0, 0, 0.5]], "relaxed_in": "r²SCAN", "before_relaxation": {"source": "a guess, made by putting other elements into another crystal's structure, and relaxing or resizing it with learned potentials", "space_group": "R-3m", "cell": {"a": 5.505, "c": 26.791}, "sites": [["Sr", "3a", 0, 0, 0], ["Sr", "6c", 0, 0, 0.1386], ["Pd", "6c", 0, 0, 0.3326], ["Pd", "18h", 0.1656, 0.8344, 0.2506], ["Au", "3b", 0, 0, 0.5]]}}, "notes_on_the_results": {"notes": ["The relaxed crystal is itself among the listed phases, one built by analogy with a form of Sr₃Pd₈Pt.", "No lower state came from starting with parallel spins."]}, "run_times": {"relaxation_and_ground_state": ["The learned potential PET-MAD, first guess at the structure, which DFT may not use (12 atoms): 12 s on 4 vCPUs (AMD EPYC).", "r²SCAN single point, 5 runs (12 atoms): from 12 s (196 k-points, light settings) to 24 s (400 k-points) on 4 vCPUs (AMD EPYC), summing to 92 s.", "r²SCAN relaxation (12 atoms, 196 k-points, 6 steps): 13 s on 16 vCPUs (AMD EPYC).", "r²SCAN single point with band energies (12 atoms, 196 k-points, bands at 98 k-points): 14 s on 16 vCPUs (AMD EPYC).", "r²SCAN single point with density of states (12 atoms, 108 k-points, 864-point k-mesh for the density of states): 11 s on 16 vCPUs (AMD EPYC).", "r²SCAN+SOC single point with density of states (12 atoms, 108 k-points, 864-point k-mesh for the density of states): 32 s on 16 vCPUs (AMD EPYC).", "Together these used 26 vCPU-minutes."]}}